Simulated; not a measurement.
{"fragment": "Ni(tmeda)Cl2", "formula": "NiC6H16N2Cl2", "abbreviations": {"tmeda": "tetramethylethylenediamine, C6H16N2"}, "face": "NiSi₂(111)", "about": "Part of a network of reactions for the thermal atomic layer deposition of NiSi2 on itself. The slab was cut from the crystal at rev-vdW-DF2's lattice (a = 5.437 Å), and is 10.9 Å thick, with its lowest 50% of atoms held and Si outermost. In rev-vdW-DF2 it had the lowest surface energy of 18 endings of 9 low-index faces that aren't polar, each in its smallest cell, at chemical potentials midway between those of the film's equilibria with its two neighbouring solids. In rev-vdW-DF2's tests of this slab with Cl, CO and an adatom, a finer k-mesh than the energies' moved an energy of adsorption by up to 0.02 eV (2.5%), a wider cell (where the site was the same) by 0.009 eV (1.1%), and more held layers by 0.01 eV (1.2%), where the percentages are of those energies' mean size.", "method": "Plane-wave PAW DFT. rev-vdW-DF2 made the structures and vibrations, from starts that learned potentials proposed, and r²SCAN+rVV10, optB88-vdW and RPBE are single points on those structures. optB88-vdW is close kin to rev-vdW-DF2, so their agreement shows little, and RPBE has no dispersion, so it binds large fragments too weakly. A star marks what is adsorbed. Each fragment is alone in its cell on a clean face, where a film that grows is crowded and rough. Energies are electronic, with no zero-point energy unless they say so. The slab is Ni48Si96, with its lowest 72 atoms held, in a cell of 1.54 nm² by 32.5 Å, with a dipole correction. Its k-mesh is 2×2 shifted for structures and 2×2 shifted for energies, which are extrapolated from a Gaussian smearing of 0.2 eV. Each energy had a search for lower electronic states. rev-vdW-DF2's also tested for a magnet, and the other methods have spin only where it found one. Free molecules and solids were relaxed in rev-vdW-DF2 too, in cells and meshes of their own, and each method has one cutoff for them and the slab. Atoms count as bonded within 1.22 times the sum of their covalent radii plus 0.1 Å, and hollows of different stacking aren't told apart. Wavenumbers are with the slab held still, so by the reduced mass the stretch of a bond to one of its atoms is too low, by up to about half where that atom is much the lighter.", "search": "The learned potential PET-MAD relaxed 112 starts, which were made by bringing the free molecule down onto the face, so a form that lies behind a barrier isn't among them. It then tried 96 changes to the lowest. Another learned potential relaxed 144 more starts. DFT relaxed 4 of the proposed structures. Its metal stayed off the slab. ", "known_errors": ["Against 9 binding energies of H, O and small molecules on Ru, Rh and Ir, derived from measurements, the mean absolute error was 0.33 eV (29% of the mean size) in rev-vdW-DF2, 0.49 (43%) in r²SCAN+rVV10, 0.33 (29%) in optB88-vdW and 0.29 (25%) in RPBE. In rev-vdW-DF2, all of them were too strong. RPBE's error is mostly that of NH₃ and two alkanes, which it binds too weakly or not at all. In rev-vdW-DF2, 7 differences between them of over 0.2 eV (0.61 on average) were 25% off, and 100% had the right sign. So rev-vdW-DF2 missed our pass mark (0.2 eV and 25%, with differences under 50% off and 85% right in sign). Trends between faces are barely tested. No measured case had a halogen, a precursor or a large ligand, or was on Mo or a compound.", "In all 26 whole reactions that were checked against tabulated enthalpies (of metal halides, carbonyls and RuO₄), all four methods put the way from the gaseous precursor to the film too far uphill, by a mean 1.6 to 1.9 eV a molecule (47% to 57% of the mean size). Their spread doesn't show this error, and how it's shared among the steps is unknown.", "A random 75 early fragments were searched again, about three times as hard and from another seed. In rev-vdW-DF2 that found a state over 0.1 eV lower (3% of a mean formation energy) in 6 of them, by at most 0.8 eV. The larger ones among them had had about 50 to 65 starts on PET-MAD, where later ones have 112."], "first_starts_that_became_something_else_on_PET-MAD": {"Ni(tmeda)* + 2 Cl*": 56, "Ni(tmeda)Cl* + Cl*": 1}, "adsorption_energy_eV": {"reaction": "Ni(tmeda)Cl2(g) → Ni(tmeda)Cl2*", "rev-vdW-DF2": -1.59, "r²SCAN+rVV10": -1.36, "optB88-vdW": -1.75, "RPBE": -0.21, "range": "1.54 eV, 125% of their mean size (0.39 eV without RPBE)", "signs": "agree"}, "formation_energy_eV": {"reaction": "Ni(solid) + 6 CH4(g) + 2 NH3(g) + 2 HCl(g) → Ni(tmeda)Cl2* + 8 H2(g)", "rev-vdW-DF2": 3.51, "r²SCAN+rVV10": 3.71, "optB88-vdW": 3.13, "RPBE": 6.62, "range": "3.49 eV, 82% of their mean size (0.58 eV without RPBE)", "signs": "agree"}, "desorption": {"about": "Whole, by detailed balance with an ideal gas, assuming that every collision sticks with no barrier, on 15 sites a nm². It may react sooner. The adsorbate's atoms vibrate harmonically on a rigid slab, with imaginary modes and those under 50 cm⁻¹ raised to that, which understates the entropy of what is loosely bound.", "°C": [200, 300, 400], "rev-vdW-DF2_zero_point_change_on_adsorbing_eV": -0.02, "free_energy_of_adsorption_at_10_Pa_eV": {"rev-vdW-DF2": [-0.3, -0.04, 0.22], "r²SCAN+rVV10": [-0.07, 0.19, 0.44], "optB88-vdW": [-0.46, -0.2, 0.05]}, "log10_rate_constant_per_s": {"rev-vdW-DF2": [0.6, 3.3, 5.3], "r²SCAN+rVV10": [3.0, 5.3, 7.0], "optB88-vdW": [-1.2, 1.9, 4.0], "range": [4.2, 3.4, 3.0]}, "unbound_at_this_structure_or_too_weakly_bound_for_a_rate_in": ["RPBE"]}, "in_rev-vdW-DF2": {"bonded": "Cl to 1 Si (×2)", "bonds_to_the_slab_Å": {"Cl26–Si(s)": [2.29], "Cl27–Si(s)": [2.31]}, "own_bonds_Å": {"Ni1–N6": 2.06, "C2–N6": 1.48, "N6–C7": 1.48, "N6–C11": 1.49, "C11–C14": 1.51, "Ni1–N17": 2.04, "C14–N17": 1.48, "N17–C18": 1.48, "N17–C22": 1.48, "Ni1–Cl26": 2.28, "Ni1–Cl27": 2.3}, "bader_charge_e": -0.5, "bader_charges_e": {"Ni1": 0.63, "C2": 0.28, "N6": -0.93, "C7": 0.3, "C11": 0.31, "C14": 0.31, "N17": -0.93, "C18": 0.3, "C22": 0.28, "Cl26": -0.66, "Cl27": -0.66}, "work_function_eV": {"clean": 4.74, "with_it": 3.2}, "moment_of_the_cell_μB": 0.91, "largest_move_of_a_slab_atom_Å": 0.07, "wavenumbers_cm-1": "30 41 41 49 63 74 91 125 147 153 169 175 185 201 215 225 243 253 263 275 287 289 293 378 396 433 443 462 478 586 757 788 926 933 978 987 997 1030 1044 1076 1078 1105 1144 1167 1192 1221 1225 1264 1266 1333 1367 1382 1383 1407 1413 1419 1422 1427 1438 1442 1443 1445 1448 1456 1462 2892 2893 2898 2899 2903 2919 2980 2998 3000 3007 3008 3014 3043 3053 3056 3062", "structure_Å": "Ni1 0.00 0.00 3.17; C2 -2.83 0.56 3.25; H3 -2.57 1.45 2.67; H4 -3.79 0.73 3.78; H5 -2.96 -0.28 2.55; N6 -1.76 0.22 4.22; C7 -2.17 -0.97 4.99; H8 -2.40 -1.79 4.30; H9 -1.35 -1.27 5.66; H10 -3.07 -0.74 5.59; C11 -1.54 1.36 5.15; H12 -2.51 1.81 5.45; H13 -1.07 0.96 6.06; C14 -0.65 2.39 4.50; H15 -0.42 3.21 5.20; H16 -1.14 2.83 3.62; N17 0.60 1.74 4.03; C18 1.50 1.41 5.17; H19 2.42 0.97 4.77; H20 1.74 2.33 5.74; H21 1.02 0.68 5.84; C22 1.31 2.69 3.14; H23 2.24 2.24 2.78; H24 1.54 3.63 3.68; H25 0.67 2.91 2.27; Cl26 -0.72 -1.97 2.29; Cl27 2.10 -0.38 2.32; Si(s) -0.94 -2.05 0.01; Si(s) 2.33 -0.17 0.03"}, "doubts": ["Some of these results are doubtful; see the notes after them."], "notes_on_the_results": {"doubts": ["Each method takes the free molecule at its own lowest spin, with 0 unpaired electrons in rev-vdW-DF2, but 2 in r²SCAN+rVV10 and 2 in RPBE. On the surface they all began from rev-vdW-DF2's spin, so one that favours another may bind it too weakly, by up to several tenths of an eV.", "In DFT 3 of its 4 starts didn't stay whole, and the lowest of those became Ni(tmeda)Cl* + Cl*, so this minimum may be a high and short-lived one, whose energy is no guide to how strongly the face binds it."]}, "run_times": ["a search for a fragment's poses with the learned potential PET-MAD (171 atoms): 3,891 s on 16 vCPUs (Intel Xeon).", "relaxations with a learned potential, and not DFT (171 atoms): 38 s on one shared H100.", "rev-vdW-DF2 relaxation of a slab, 6 runs (144 to 171 atoms): 56 to 4,487 s each on 16 vCPUs (AMD EPYC, Intel Xeon).", "rev-vdW-DF2 single point on a slab, with a search for lower electronic states, 3 runs (144 to 171 atoms): 79 to 709 s each on 16 vCPUs (AMD EPYC).", "r²SCAN+rVV10 single point on a slab, with a search for lower electronic states, 2 runs (144 to 171 atoms): 226 to 718 s each on 16 vCPUs (AMD EPYC, Intel Xeon).", "optB88-vdW single point on a slab, with a search for lower electronic states, 2 runs (144 to 171 atoms): 64 to 334 s each on 16 vCPUs (AMD EPYC, Intel Xeon).", "RPBE single point on a slab, with a search for lower electronic states, 2 runs (144 to 171 atoms): 70 to 321 s each on 16 vCPUs (AMD EPYC).", "rev-vdW-DF2 force constants of an adsorbate by finite differences in the DFT code, 5 runs (171 atoms): 1,030 to 2,760 s each on 16 vCPUs (AMD EPYC, Intel Xeon)."]}